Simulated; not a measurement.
{"formula": "Ti5Fe4Au", "space_group": "P4/mmm", "property": "magnetic ground state among collinear orders", "method": {"name": "r²SCAN", "program": "dft", "known_error": "On metals of V to Ni other than oxides and halides in our tests, it told rightly whether a magnet has a net moment or is an antiferromagnet in 82 of 96, made strong magnets' net moments 14% too large on average, and gave moments to 13 of 22 that have no magnetic order. Its competing phases and elements may have used any of our builds. Put on one zero, their energies agreed within 0.13 meV per atom in nine of ten, but about one magnetic run in fifty ended in another state."}, "notes": ["The moments are spins alone, and a site's is that within a sphere whose radius is about 0.4 of its atom's shortest bond.", "A label such as Ti1 counts that element's sites, in the structure's order.", "The values with spin–orbit coupling rest on a further run, with no atom moved and the spins started along c. All the others leave it out.", "r²SCAN puts the magnetic metals Cr, Fe and Co too low in energy beside many of their compounds, so one that has been made can seem unstable, most of all where that element is among its competing phases.", "Plain r²SCAN's moments in the antiferromagnetic metals that we tested were about right where the measured ones are large, but 1 to 2 μB too high where those are about 2 μB or less. Plain r²SCAN also gives moments, small or large, to many metals that have no magnetic order."], "caution": "Some of these results are doubtful; see the notes after them.", "structure": {"cell": {"a": 3.013, "c": 15.631}, "sites": [["Ti", "1a", 0, 0, 0], ["Ti", "2g", 0, 0, 0.1902], ["Ti", "2g", 0, 0, 0.379], ["Fe", "2h", 0.5, 0.5, 0.0957], ["Fe", "2h", 0.5, 0.5, 0.289], ["Au", "1d", 0.5, 0.5, 0.5]], "relaxed_in": "r²SCAN", "starting_structure": "a calculated one from the Alexandria database"}, "values": {"magnetic_order": "antiferromagnetic", "kind_of_order_is_decided_in_this_method": true, "net_moment_μB_per_formula_unit": 0.0, "site_moments_μB": {"Ti1": [0.85, -0.85], "Ti2": [0.82, -0.82], "Ti3": [0.6, -0.6], "Fe1": [1.82, -1.82], "Fe2": [1.86, -1.86]}, "with_spin_orbit": {"sizes_of_spin_moments_μB": {"Ti": {"from": 0.59, "to": 0.85}, "Fe": {"from": 1.78, "to": 1.89}}}, "without_it_on_the_same_k_points": {"sizes_of_spin_moments_μB": {"Ti": {"from": 0.59, "to": 0.85}, "Fe": {"from": 1.79, "to": 1.89}}}, "list_of_orders": [{"order": "the ground state's order (spins opposed in all of the Fe2–Ti3 pairs at 2.54 Å, all of the Fe1–Ti1 pairs at 2.59 Å, none of the Fe1–Fe1 pairs at 2.99 Å, none of the Fe2–Fe2 pairs at 2.99 Å and all of the Ti3–Ti3 pairs at 3.86 Å)", "energy_meV_per_magnetic_atom": -11.0}, {"order": "Fe opposed to Ti (spins opposed in all of the Fe2–Ti3 pairs at 2.54 Å, all of the Fe1–Ti1 pairs at 2.59 Å, none of the Fe1–Fe1 pairs at 2.99 Å, none of the Fe2–Fe2 pairs at 2.99 Å and none of the Ti3–Ti3 pairs at 3.86 Å) (1.3 to 1.6 μB on Fe)", "energy_meV_per_magnetic_atom": 0}, {"order": "spins opposed in all of the Fe2–Ti3 pairs at 2.54 Å, 1/5 of the Fe1–Fe1 pairs at 2.99 Å, none of the Fe2–Fe2 pairs at 2.99 Å and all of the Ti3–Ti3 pairs at 3.86 Å (0.5 μB on only 4/5 of the Ti and 0.4 to 1.7 μB on Fe)", "energy_meV_per_magnetic_atom": 2.6}]}, "ground_state": {"method": "r²SCAN", "program": "dft", "energy_above_hull_meV_per_atom": 30}, "notes_on_the_results": {"notes": ["By their coarse meshes of k-points, the list's energies can be several meV off.", "Spins are parallel out to 6.03 Å, and opposed in all of the Fe2–Fe2 pairs at 6.60 Å and in none of the Fe1–Fe2 pairs at 6.73 Å.", "This is the lowest state found from 81 collinear starts. The list's distances and energies, per Fe, are from rougher runs with fewer k-points, on the structure relaxed from parallel spins. With the two compared states relaxed and with the full k-points, this state lies 12.1 meV per Fe below the state that parallel spins led to. Some spins of a parallel start turned over by themselves, so there is no relaxed parallel state to compare with. The list leaves out further states, from +2.9 up."]}}